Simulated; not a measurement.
{"formula": "LaGaSi2", "space_group": "P-3m1", "property": "optical response and colour of a metal", "method": {"name": "r²SCAN", "program": "dft", "known_error": "In our tests on 21 metals, its reflectance near 633 nm missed the measured one by 4 percentage points in the median, but by 19 to 28 in copper, TiN and AuAl₂, and in an earlier test by 38 in VN."}, "notes": ["The spectrum is that of independent particles, without local fields or spin–orbit coupling. The free electrons' damping isn't calculated, but taken as 0.1 eV. The transitions between bands are smeared by 0.1 eV, and their lifetimes, which would smooth peaks and dips, are left out.", "A reflectance is a flat surface's at normal incidence, and the colour is that of its mirror reflection in daylight. They and ε are means over polarisations. The film is free-standing and has that mean ε, and the sunlight is AM1.5G. The sphere is far smaller than the wavelength, and a value for a range is a mean over photon energy. The dip is the lowest clear local minimum from 390 to 750 nm, and its place is only rough.", "r²SCAN misplaces the f levels of La, so the transitions from or to them are unreliable.", "The lowest plasmon is taken as the first energy at which ε₁ rises through zero with an ε₂ under 2, or under 5 if that zero is sharp. The strongest peak of energy loss can lie far higher. Over 8 eV ε₁ often grazes zero, so the plasmon can be many eV wide, and another zero could have counted. Its energy hasn't been tested against measurement."], "structure": {"cell": {"a": 4.187, "c": 11.405}, "sites": [["La", "2c", 0, 0, 0.1854], ["Ga", "2d", "1/3", "2/3", 0.4114], ["Si", "2d", "1/3", "2/3", 0.0062], ["Si", "2d", "1/3", "2/3", 0.6365]], "relaxed_in": "r²SCAN", "starting_structure": "a calculated one from the Alexandria database"}, "values": {"unscreened_plasma_energy_of_free_electrons_eV": 3.84, "least_unscreened_plasma_energy_over_polarisations_eV": 2.13, "polarisation_of_plasmon_and_onset": "across c", "lowest_plasmon_eV": 14.33, "interband_onset_eV": null, "reflectance_percent": {"450 nm": 51, "550 nm": 47, "633 nm": 50, "650 nm": 52}, "permittivity_at_633_nm": {"ε1": -0.06, "ε2": 17}, "dip_in_reflectance": {"wavelength_nm": 500, "reflectance_percent": 46}, "interband_ε2": {"0.5 eV": 64, "0.75 eV": 30, "1 eV": 22, "1.25 eV": 24, "1.5 eV": 25, "2 eV": 16, "3 eV": 20, "5 eV": 7.8}, "plasmonic_quality_−ε1/ε2_at_633_nm": 0.0, "colour_CIELAB": {"L*": 74, "a*": 4, "b*": -3, "C*": 5}, "sunlight_absorbed_by_an_opaque_piece_percent": 44, "daylight_through_a_10_nm_film_percent": 27, "width_of_hyperbolic_range_eV": 0.01, "absorption_of_a_small_sphere_in_water_um2_per_um3": {"400 to 700 nm": 12, "700 to 1350 nm": 5.4}, "mean_interband_ε2_from_800_to_2500_nm": 29}, "ground_state": {"method": "r²SCAN", "program": "dft", "energy_above_hull_meV_per_atom": 94, "magnetic_order": "none"}, "notes_on_the_results": {"notes": ["The free electrons' plasma energy is 3.84 eV (4.5 across c and 2.1 along c). The plasmon is given for light polarised across c, where the crystal conducts best. That polarisation's ε₁ first rises through zero at 1.90 eV, but with an ε₂ of 15 that is too damped to count as a plasmon. The lowest zero that is sharp, or has little loss, is the plasmon at 14.33 eV.", "Up to 8 eV, the mean ε₂ of the transitions between bands has a local peak of 21 at 2.8 eV. For light polarised across c, the ε₂ of the transitions between bands is already over 1 at 0.3 eV, the lowest energy that is looked at, so no onset is given. A clear window, in which it stays under 1 just above the plasmon, is looked for only where the plasmon lies under 5 eV.", "At 633 nm, by axis, ε is 1.7 + 14i across c and −3.5 + 23i along c. Depending on the polarisation, it reflects 46% across c and 59% along c, a contrast of 13 points.", "The absorption of a small sphere of it in water has no strong, clear peak between 0.5 and 5 eV, but rises to 58 μm² per μm³ by 5 eV. The sphere's plasmon needs ε₁ near −3.5 and a small ε₂.", "From 0.34 eV to 1.82 eV, ε₁ is negative for one polarisation and positive for another, and that is the widest of several such stretches. But to count as hyperbolic it has to be larger in size than ε₂ in both, and no such range is 0.05 eV wide. Within that stretch it comes nearest at 0.85 eV, where ε is −30 + 29i across c and 20 + 20i along c."]}, "run_times": {"this_property": ["r²SCAN single point with independent-particle optics (8 atoms, 432 k-points, 109 bands, k·p interpolation between the k-points): 66 s on 4 vCPUs (AMD EPYC)."]}}